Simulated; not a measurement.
{"reaction": "[Fe(H₂O)₆]³⁺ + C₅H₅N ⇌ [Fe(C₅H₅N)(H₂O)₅]³⁺ + H₂O", "what": "Binding of C₅H₅N, to give Fe(III) with 1 × pyridine, at a net charge of +3", "ligand": {"name": "pyridine", "as_a_neutral_molecule": "C₅H₅N", "SMILES_without_its_movable_protons,_and_with_its_donors_numbered": "c1cccc[n:1]1"}, "about": "An equilibrium in water at 25 °C and infinite dilution, of the sort that decides what wet etches, cleans and polishes dissolve and keep in solution. A complex here has one central atom, and is given in its lowest form found, with whatever number of bound waters that has. Ions and ligands are crossed to fill series, so many of these species would really precipitate, polymerise or react further, or form too slowly to be seen, and none of that is considered.", "series": ["Binding of C₅H₅N, to give M(III) with 1 × pyridine, at a net charge of +3", "Binding of L, with a charge of 0, to give Fe(III) with 1 × L, at a net charge of +3", "Binding of C₅H₅N, to give Fe(III) with n × pyridine, at a net charge of +3"], "method": {"solvent": "There are two models of the water, both inside a continuum. The fuller one gives each solute 12 explicit outer waters, beyond any that are bound to its centre. The other has no outer waters. The continuum has no hydrogen bonds, and hydrates small or highly charged ions too weakly, so without outer waters a reaction that neutralises charge is often too favourable by many powers of ten.", "structures": "The learned potential OrbMol-v2, with a cheap continuum and corrections from DFT, searched the number of bound waters, the donors, the protons' places, the shape and the conformation. The lowest forms were then relaxed in B3LYP-D4 by PySCF, in C-PCM water with SMD's radii, with def2-SVP on H to F, def2-TZVP on heavier atoms (less the main groups' f functions), and diffuse functions on N, chalcogens and halogens. They were ranked by their free energy in ωB97M-V, the main method, less 8 kJ/mol for each bound water, which is our estimate of its gain from outer waters. The lowest was given outer waters, as were any close second and any likely form with one or two more bound waters, which may last only among outer ones. The lowest of those was then taken, by that method and the potential's vibrations, or by DFT's own where those were in doubt. It's used in every method. The model with no outer waters uses the form from which that cluster was begun, which needn't be its own lowest. Except under its clusters, a species is described below as it is with no outer waters.", "outer_waters": "The learned potential searched about 250 arrangements of the outer waters on that form, and B3LYP-D4 relaxed the whole of the likeliest cluster in which the solute keeps its protons and ligands. Its vibrations are from one-sided differences of DFT's forces, less the potential's estimate of their anharmonic error. A solute X has the chemical potential of X(H₂O)₁₂, less that of (H₂O)₁₂ at a twelfth of the liquid's concentration. One minimum so stands for the liquid's many arrangements. Bound waters may come off as it relaxes, which leaves more than 12 outer ones, and those further ones are subtracted at water's own chemical potential. The solute's conformation isn't searched again among the waters, so it may keep an inner hydrogen bond that they would really open. A free ligand, or an ion with only water's ligands, usually has the mean of two or three independent searches. Any CCSD(T) value with outer waters is ωB97M-V's, plus what CCSD(T) changes in the reaction without them, in which each proton is for this counted as H₃O⁺ less H₂O. There is none if a species has another form among the waters.", "free_energies": "All methods share the terms for nuclear motion: a rigid rotor with B3LYP-D4's unscaled harmonic vibrations, from differences of its forces, with Grimme's free-rotor entropy for modes under about 100 cm⁻¹. Small imaginary wavenumbers, which waters' nearly free turns often give, count as real. The terms include the spin's multiplicity and the symmetry number, which for a complex and its clusters is that of its donors on the nearest ideal polyhedron, halved if it's chiral and its ligand isn't. A linear complex has the whole molecule's, if that is larger. Other forms, conformers and orbital degeneracy aren't counted. Solutes are at 1 mol/L, and water is the pure liquid.", "stand_ins": "So it searched again, with a closed-shell element standing in for the centre, for the forms of [Fe(C₅H₅N)(H₂O)₅]³⁺. DFT relaxed both results with the real element, and the second was taken if it was clearly lower or a new form.", "energies": "Final energies are single points by PySCF, in the def2-TZVPD basis with density fitting, in SMD's continuum of water at 25 °C, with SMD18's radii for Br and I and at least 2 Å for each metal. Elements past Kr have def2's scalar-relativistic core potentials, and there is no other relativity, no spin–orbit coupling and no counterpoise correction. The second continuum is C-PCM, with 1.2 times the van der Waals radii (1.32 Å for H, and at least 2.4 Å for metals) and no surface tensions. The values in a vacuum are on the same structures. There most ions with two or more negative charges don't bind their last electrons, which only the basis holds in. Open shells are unrestricted. Several fillings of the centre's open shell were tried where its levels lie close.", "water": "With outer waters, a water molecule's chemical potential is the step from (H₂O)₁₂ to (H₂O)₁₃, by the means of about 16 searches of each. Without them, it's that of one molecule in the continuum, at 55.34 mol/L.", "properties": "Charges, spins and Wiberg's bond orders are of ωB97M-V's orbitals in SMD, in intrinsic atomic orbitals that are built on the free atoms' Hartree–Fock orbitals. The frontier levels are that calculation's too, where the lowest empty one is often a diffuse state, and the dipole is about the centre of mass.", "tests": "Of 464 species that were searched again with twice the starts, 13 came out over 14 kJ/mol lower with outer waters, which is 2.5 powers of ten in a constant, and 13 as much higher. The largest fall was 25 kJ/mol. Of 925 searches of outer waters on ions that had several, 1 ended over 25 kJ/mol above their middle one, or the lower of two. Such a stray is left out, but wouldn't be noticed in a complex with a ligand, which nearly always has only one. In 189 reactions with no outer waters, ωB97M-V/def2-QZVPPD was 2.9 kJ/mol from the main method on average (4.2% of their free energies' mean size). In 189 reactions with no outer waters, ωB97M-V by Psi4 was 0.9 kJ/mol from the main method on average (1.3% of their free energies' mean size).", "runs": "The runs below include those on rival forms, whose warnings needn't apply to the forms that are used."}, "results": [{"model": "with 12 outer waters", "equation": "[Fe(H₂O)₆]³⁺ + C₅H₅N ⇌ [Fe(C₅H₅N)(H₂O)₅]³⁺ + H₂O", "known_error": "Against 553 binding constants that were measured, or follow from measured constants, ωB97M-V's values with 12 outer waters were 2.5 powers of ten off on average (50% of their mean size), with a mean error of +1.8. The other methods' average misses were: PBE0-D3(BJ) 3.3, r²SCAN-D4 2.9, CCSD(T) 2.5 (on 131). Between like-charged cases that differ only in the ion or the ligand, the 2741 changes were off by 67% of their measured mean size, and 92% of the 1754 of a power of ten or more had the right sign. Within one oxidation state, the 2708 changes were off by 67% of their measured mean size, and 92% of the 1736 of a power of ten or more had the right sign. The check of ωB97M-V, whose marks were 2 powers of ten, 50% and 85%, was missed. For the 270 with a ligand that we class, like this one, as binding by one donor, the mean error was +0.3, with a standard deviation of 1.9. For the 19 with this ion, the mean error was +2.4, with a standard deviation of 4.2. Too few have this case's charges or this ligand to give an error for those.", "scatter": "Independent searches of one solute's outer waters scatter by about 6 kJ/mol, which here is a standard deviation of about 1.3 in the value.", "log₁₀ K of binding": {"ωB97M-V": 1.2, "PBE0-D3(BJ)": 1.7, "r²SCAN-D4": 0.7}, "agreement": "The 3 methods agree in sign, and span 1.0, or 83% of ωB97M-V's value. They share the structures and the model of the water, whose errors aren't in that spread."}, {"model": "with no outer waters", "equation": "[Fe(H₂O)₆]³⁺ + C₅H₅N ⇌ [Fe(C₅H₅N)(H₂O)₅]³⁺ + H₂O", "known_error": "Against 553 binding constants that were measured, or follow from measured constants, ωB97M-V's values with no outer waters were 9.3 powers of ten off on average (185% of their mean size), with a mean error of +9.3. The other methods' average misses were: PBE0-D3(BJ) 10.0, r²SCAN-D4 10.1, LC-ωPBE-D3(BJ) 10.4, CCSD(T) 9.1 (on 188). Between like-charged cases that differ only in the ion or the ligand, the 2741 changes were off by 121% of their measured mean size, and 93% of the 1754 of a power of ten or more had the right sign. Within one oxidation state, the 2708 changes were off by 120% of their measured mean size, and 93% of the 1736 of a power of ten or more had the right sign. The check of ωB97M-V, whose marks were 2 powers of ten, 50% and 85%, was missed. For the 270 with a ligand that we class, like this one, as binding by one donor, the mean error was +6.9, with a standard deviation of 5.1. For the 19 with this ion, the mean error was +18.2, with a standard deviation of 9.7. Too few have this case's charges or this ligand to give an error for those.", "log₁₀ K of binding": {"ωB97M-V": 3.2, "PBE0-D3(BJ)": 4.1, "r²SCAN-D4": 3.6, "LC-ωPBE-D3(BJ)": 4.6}, "agreement": "The 4 methods agree in sign, and span 1.4, or 44% of ωB97M-V's value. They share the structures and the model of the water, whose errors aren't in that spread.", "in_another_continuum": {"ωB97M-V in C-PCM": 5.0}}], "free_energy's_parts_kJ_per_mol": {"ωB97M-V energy in a vacuum": -203.9, "ωB97M-V SMD solvation": 168.3, "B3LYP-D4 nuclear motion, with spin and symmetry": 17.3, "total with no outer waters": -18.3, "ωB97M-V change to the model with outer waters": 11.4, "total with 12 outer waters": -6.9}, "second_search": {"about": "The species were searched again, with twice the starts and other random numbers, and their outer waters once more. The record's other values are the first search's.", "equation": "[Fe(H₂O)₆]³⁺ + C₅H₅N ⇌ [Fe(C₅H₅N)(H₂O)₅]³⁺ + H₂O", "ωB97M-V's log₁₀ K of binding": {"with 12 outer waters": 2.7, "with no outer waters": 3.0}, "ωB97M-V_free_energy_above_the_first_search's_form_with_no_outer_waters_kJ_per_mol": {"[Fe(H₂O)₆]³⁺": -0.8, "C₅H₅N": 0.0, "[Fe(C₅H₅N)(H₂O)₅]³⁺": 0.4}}, "species": [{"species": "[Fe(H₂O)₆]³⁺", "spin": "sextet", "spins_tried": ["sextet"], "ωB97M-V_⟨S²⟩": 8.754, "coordination_number": 6, "shape": "octahedral", "bonds_to_the_centre": [{"donor": "H₂O", "B3LYP-D4_lengths_Å": [2.031, 2.032, 2.033, 2.034, 2.035, 2.036], "ωB97M-V_bond_orders": [0.27, 0.26, 0.27, 0.27, 0.27, 0.27]}], "ωB97M-V_charges_e": {"Fe": 2.03, "H₂O, on average": 0.16}, "ωB97M-V_spin_on_the_centre": 4.42, "most_positive_proton": {"on": "O", "ωB97M-V_charge_e": 0.46, "B3LYP-D4_bond_length_Å": 0.974}, "ωB97M-V_levels_eV": {"highest filled": -12.939, "lowest empty": -2.692}, "ωB97M-V_dipole_D": 3.85, "ωB97M-V_SMD_solvation_energy_kJ_per_mol": -1959.8, "B3LYP-D4_zero_point_energy_kJ_per_mol": 389.2, "symmetry_number": 24, "searched": {"relaxations by the learned potential": 264, "constitutions ranked by DFT": 7, "forms that DFT began to relax": 4}, "its_clusters_with_outer_waters": [{"hydrogen_bonds_given_to_the_outer_waters": 12, "hydrogen_bonds_taken_from_them": 2, "ωB97M-V_charge_on_them_e": 1.03, "B3LYP-D4_bonds_to_the_centre_Å": {"H₂O": [2.023, 2.024, 2.038, 2.044, 2.055, 2.057]}, "ωB97M-V_chemical_potential_less_that_with_no_outer_waters_kJ_per_mol": -102.1}, {"hydrogen_bonds_given_to_the_outer_waters": 12, "hydrogen_bonds_taken_from_them": 1, "ωB97M-V_charge_on_them_e": 1.04, "B3LYP-D4_bonds_to_the_centre_Å": {"H₂O": [2.01, 2.022, 2.025, 2.03, 2.066, 2.083]}, "ωB97M-V_chemical_potential_less_that_with_no_outer_waters_kJ_per_mol": -101.3}, {"hydrogen_bonds_given_to_the_outer_waters": 12, "hydrogen_bonds_taken_from_them": 1, "ωB97M-V_charge_on_them_e": 1.06, "B3LYP-D4_bonds_to_the_centre_Å": {"H₂O": [2.021, 2.022, 2.025, 2.046, 2.066, 2.074]}, "ωB97M-V_chemical_potential_less_that_with_no_outer_waters_kJ_per_mol": -102.6}]}, {"species": "C₅H₅N", "spin": "singlet", "ωB97M-V_most_negative_donor's_charge_e": -0.41, "ωB97M-V_levels_eV": {"highest filled": -9.622, "lowest empty": 1.202}, "ωB97M-V_dipole_D": 3.32, "ωB97M-V_SMD_solvation_energy_kJ_per_mol": -19.4, "B3LYP-D4_zero_point_energy_kJ_per_mol": 232.2, "symmetry_number": 2, "searched": {"relaxations by the learned potential": 88, "constitutions ranked by DFT": 1, "forms that DFT began to relax": 1}, "its_clusters_with_outer_waters": [{"hydrogen_bonds_given_to_the_outer_waters": 0, "hydrogen_bonds_taken_from_them": 1, "ωB97M-V_charge_on_them_e": -0.12, "ωB97M-V_chemical_potential_less_that_with_no_outer_waters_kJ_per_mol": 17.3}, {"hydrogen_bonds_given_to_the_outer_waters": 0, "hydrogen_bonds_taken_from_them": 1, "ωB97M-V_charge_on_them_e": -0.11, "ωB97M-V_chemical_potential_less_that_with_no_outer_waters_kJ_per_mol": 18.2}, {"hydrogen_bonds_given_to_the_outer_waters": 0, "hydrogen_bonds_taken_from_them": 2, "ωB97M-V_charge_on_them_e": -0.12, "ωB97M-V_chemical_potential_less_that_with_no_outer_waters_kJ_per_mol": 18.0}]}, {"species": "[Fe(C₅H₅N)(H₂O)₅]³⁺", "spin": "sextet", "spins_tried": ["sextet"], "ωB97M-V_⟨S²⟩": 8.754, "coordination_number": 6, "shape": "octahedral", "opposite_each_other": ["H₂O and H₂O", "H₂O and H₂O", "H₂O and ring N of C₅H₅N"], "bonds_to_the_centre": [{"donor": "ring N of C₅H₅N", "B3LYP-D4_lengths_Å": [2.079], "ωB97M-V_bond_orders": [0.32]}, {"donor": "H₂O", "B3LYP-D4_lengths_Å": [2.044, 2.047, 2.047, 2.049, 2.077], "ωB97M-V_bond_orders": [0.26, 0.26, 0.26, 0.26, 0.23]}], "ωB97M-V_charges_e": {"Fe": 1.99, "C₅H₅N": 0.23, "H₂O, on average": 0.16}, "ωB97M-V_spin_on_the_centre": 4.4, "most_positive_proton": {"on": "O", "ωB97M-V_charge_e": 0.458, "B3LYP-D4_bond_length_Å": 0.974}, "ωB97M-V_levels_eV": {"highest filled": -10.325, "lowest empty": -2.618}, "ωB97M-V_dipole_D": 15.22, "ωB97M-V_SMD_solvation_energy_kJ_per_mol": -1780.1, "B3LYP-D4_zero_point_energy_kJ_per_mol": 564.6, "symmetry_number": 4, "searched": {"relaxations by the learned potential": 528, "constitutions ranked by DFT": 12, "forms that DFT began to relax": 16}, "B3LYP-D4_harmonic_wavenumbers_cm⁻¹": "46 64 71 92 104 112 139 143 147 155 161 167 173 191 194 202 213 224 300 305 327 349 358 385 396 404 432 438 442 446 654 657 659 662 669 687 697 703 778 880 976 1014 1041 1048 1051 1080 1102 1152 1227 1328 1380 1478 1512 1568 1569 1575 1585 1597 1619 1655 3207 3222 3224 3233 3236 3704 3706 3707 3711 3721 3784 3785 3786 3789 3801", "B3LYP-D4_atoms_Å": "Fe 0.000 0.000 0.000; C 0.187 -1.370 2.653; C -0.202 -2.145 3.738; C -1.468 -2.736 3.726; C -2.304 -2.534 2.624; C -1.849 -1.754 1.570; N -0.625 -1.183 1.591; H 1.165 -0.886 2.620; H 0.483 -2.278 4.577; H -1.801 -3.348 4.568; H -3.300 -2.976 2.574; H -2.464 -1.572 0.688; O -0.874 -1.219 -1.397; O -1.725 1.092 0.086; O 1.745 -1.064 -0.117; O 0.917 1.371 1.213; O 0.623 1.170 -1.599; H 0.702 0.764 -2.480; H -2.132 1.298 0.947; H 1.750 -2.025 0.042; H -0.294 -1.691 -2.021; H 1.890 1.398 1.237; H 2.323 -0.895 -0.882; H 0.602 2.292 1.180; H 1.379 1.772 -1.486; H -1.626 -0.870 -1.908; H -1.775 1.900 -0.455", "its_clusters_with_outer_waters": [{"hydrogen_bonds_given_to_the_outer_waters": 10, "hydrogen_bonds_taken_from_them": 1, "ωB97M-V_charge_on_them_e": 0.87, "B3LYP-D4_bonds_to_the_centre_Å": {"ring N of C₅H₅N": [2.135], "H₂O": [2.007, 2.01, 2.013, 2.081, 2.104]}, "ωB97M-V_chemical_potential_less_that_with_no_outer_waters_kJ_per_mol": -81.8}], "the_first_cluster's_B3LYP-D4_atoms_Å": "Fe 0.000 0.000 0.000; C 0.002 -1.262 2.764; C -0.441 -1.993 3.861; C -1.684 -2.626 3.792; C -2.440 -2.508 2.623; C -1.928 -1.763 1.565; N -0.731 -1.154 1.640; H 0.963 -0.747 2.774; H 0.184 -2.058 4.753; H -2.059 -3.206 4.638; H -3.415 -2.986 2.524; H -2.479 -1.648 0.631; O -0.896 -1.232 -1.316; O -1.788 1.064 0.029; O 1.713 -1.041 0.098; O 0.717 1.394 1.257; O 0.751 1.103 -1.627; H 1.051 0.512 -2.370; H -1.839 1.686 0.803; H 1.648 -2.046 0.052; H -0.352 -1.900 -1.824; H 1.664 1.656 1.448; H 2.486 -0.764 -0.482; H 0.073 1.992 1.718; H 1.550 1.657 -1.401; H -1.578 -0.857 -1.955; H -1.901 1.614 -0.790; O -1.436 2.668 2.162; H -1.797 2.428 3.029; H -1.564 3.647 2.064; O 0.639 -2.895 -2.707; H 0.228 -3.397 -3.427; H 1.156 -2.161 -3.127; O 1.442 -3.629 -0.193; H 1.214 -3.568 -1.149; H 2.268 -4.135 -0.153; O -1.772 5.340 1.872; H -2.391 5.564 1.158; H -0.954 5.808 1.640; O 3.699 -0.294 -1.467; H 4.613 -0.622 -1.281; H 3.705 0.684 -1.369; O 3.351 4.326 3.300; H 3.271 5.169 2.825; H 2.641 4.350 3.961; O 3.053 2.342 -1.043; H 3.184 2.430 -0.068; H 3.348 3.173 -1.444; O 1.877 -0.603 -3.412; H 2.702 -0.566 -2.865; H 2.125 -0.323 -4.306; O 3.188 2.178 1.665; H 3.814 1.516 1.998; H 3.254 2.960 2.273; O -1.663 2.277 -2.367; H -1.787 3.209 -2.601; H -0.696 2.118 -2.313; O 6.182 -1.317 -0.982; H 6.899 -0.823 -1.411; H 6.426 -1.333 -0.043; O -2.593 -0.221 -3.051; H -3.522 -0.340 -2.801; H -2.413 0.740 -2.942"}], "run_times": ["a search by a learned potential (OrbMol-v2, with a cheap continuum), with single points by B3LYP-D4 in C-PCM water in PySCF, 3 runs (3 to 22 atoms): 18 to 140 s each on 8 vCPUs (AMD EPYC, Intel Xeon).", "relaxation of the likeliest forms by B3LYP-D4 in C-PCM water, in PySCF, 2 runs (22 atoms): 554 to 664 s each on 8 vCPUs (AMD EPYC).", "a search by a learned potential (OrbMol-v2, with a cheap continuum), with single points and forces by B3LYP-D4 in C-PCM water in PySCF, 4 runs (11 to 30 atoms): 166 to 1,202 s each on 8 vCPUs (AMD EPYC).", "relaxation of the likeliest forms by B3LYP-D4 in C-PCM water, in PySCF, 3 runs (3 to 11 atoms): 17 to 36 s each on 4 vCPUs (AMD EPYC).", "vibrations by B3LYP-D4 in C-PCM water, in PySCF, 3 runs (3 to 11 atoms): 5 to 112 s each on 4 vCPUs (AMD EPYC, Intel Xeon).", "def2-TZVPD single points in PySCF, in four functionals in SMD water, and in ωB97M-V also in C-PCM and a vacuum, 15 runs (3 to 27 atoms): 11 to 2,391 s each on 4 vCPUs (AMD EPYC, Intel Xeon).", "vibrations by B3LYP-D4 in C-PCM water, in PySCF, 4 runs (19 to 27 atoms): 285 to 1,208 s each on 16 vCPUs (AMD EPYC).", "a search of outer waters by a learned potential (OrbMol-v2, with a cheap continuum), 10 runs (47 to 63 atoms): 608 to 1,744 s each on 32 vCPUs (AMD EPYC, Intel Xeon).", "relaxation with outer waters by B3LYP-D4 in C-PCM water, in PySCF, 8 runs (47 to 55 atoms): 595 to 1,534 s each on 16 vCPUs (AMD EPYC, Intel Xeon).", "vibrations with outer waters by B3LYP-D4 in C-PCM water, in PySCF, 26 runs (47 to 63 atoms): 1,413 to 3,421 s each on 32 vCPUs (AMD EPYC, Intel Xeon).", "def2-TZVPD single points in PySCF, in three functionals in SMD water, 8 runs (47 to 55 atoms): 808 to 2,578 s each on 16 vCPUs (AMD EPYC, Intel Xeon).", "relaxation of the likeliest forms by B3LYP-D4 in C-PCM water, in PySCF, 4 runs (30 atoms): 1,310 to 1,707 s each on 16 vCPUs (AMD EPYC, Intel Xeon).", "a search by a learned potential (OrbMol-v2, with a cheap continuum and a closed-shell stand-in for the centre), with single points and forces by B3LYP-D4 in C-PCM water in PySCF (30 atoms): 875 s on 8 vCPUs (AMD EPYC).", "def2-TZVPD single points in PySCF, in four functionals in SMD water, and in ωB97M-V also in C-PCM and a vacuum, 3 runs (30 atoms): 1,115 to 1,860 s each on 8 vCPUs (AMD EPYC).", "relaxation with outer waters by B3LYP-D4 in C-PCM water, in PySCF, 2 runs (63 atoms): 1,135 to 1,317 s each on 32 vCPUs (AMD EPYC).", "def2-TZVPD single points in PySCF, in three functionals in SMD water, 2 runs (63 atoms): 1,492 to 1,833 s each on 32 vCPUs (AMD EPYC, Intel Xeon).", "a search by a learned potential (OrbMol-v2, with a cheap continuum), with single points and forces by B3LYP-D4 in C-PCM water in PySCF, 4 runs (22 to 30 atoms): 173 to 986 s each on 16 vCPUs (AMD EPYC).", "a search by a learned potential (OrbMol-v2, with a cheap continuum and a closed-shell stand-in for the centre), with single points and forces by B3LYP-D4 in C-PCM water in PySCF (30 atoms): 793 s on 16 vCPUs (Intel Xeon)."]}